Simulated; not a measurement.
{"material": "amorphous SiO₂/largely crystalline HfO₂ with an oxide layer of 75% Zr and 25% Ge", "family": "dipole layers between amorphous silica and largely crystalline hafnia", "design": {"dopant": "Zr", "codopant": "Ge", "share": 25}, "added_cations_1e14_per_cm2": {"Ge": 1.81, "Zr": 5.44}, "method": "Learned potentials made this structure. NEP89 quenched the two films, and PET-MAD relaxed them, and then, with every mass set to 25 u, melted the middle of the stack at 5000 K, held it at 3200 K for 4.5 ps, cooled it to 1400 K in 9 ps and then to 100 K, and relaxed it. r²SCAN at 500 eV (PAW, Γ point, dipole correction) then relaxed it for up to 12 steps, towards 0.12 eV/Å. Atoms tagged 0 stayed where the potentials put them, and those tagged 2 moved as one body. The undoped stacks' and crystalline oxides' values were calculated beforehand in the DFT code, with the same PAW files. A threshold shift is the vacuum step of a blank, which is the same stack with a layer of HfO₂, less this stack's.", "check_against_measurements": "This method missed its check: for six elements, differences between mean shifts were 0.32 V off, where 0.25 was allowed and predicting no change gives 0.44. That supports a large change's direction, and not its size. The other quantities are unchecked. No measured shift was compared for Ge. No measured shift was compared for Zr.", "limits": "There is no silicon channel, gate metal or fixed charge, and the layer was put at the interface by hand. The potentials have no explicit long-range electrostatics. PET-MAD's energies favour large dipoles more than r²SCAN's do, so it probably exaggerates differences between layers. The slab's free faces can set its gap. The melt's height is fixed by an assumed volume for each oxide, which the added thickness mostly repeats.", "note": "This is one small glass. Its step scatters from glass to glass by 0.6 to 1.2 V, depending on the layer, so only the mean of many is a prediction. A state's shares are as the DFT code divides it among the atoms, and another division would give other shares.", "zero_of_the_shifts": "The blank only adds HfO₂ to HfO₂, which should shift nothing, yet its vacuum step lies 0.26 ± 0.05 V from that of the stack with no layer, for an unknown cause. So the zero of these shifts is unsure by about that much, and those from the blank were mostly more negative than the measured ones. This layer's mean shift is negative from the blank and positive from the stack with no layer, so the calculation doesn't show which way it moves a threshold.", "threshold_shift_of_all_cells_V": {"mean": -0.097, "standard_error": 0.07, "cells": 127, "mean_from_the_stack_with_no_layer": 0.168}, "r2SCAN": {"vacuum_step_hafnia_less_silica_eV": -2.377, "slab_gap_eV": 4.125, "highest_filled_state_shares": {"O": 0.96, "Si": 0.03, "Hf": 0.0, "Zr": 0.01, "Ge": 0.0}, "lowest_empty_state_shares": {"O": 0.4, "Si": 0.0, "Hf": 0.35, "Zr": 0.25, "Ge": 0.0}, "threshold_shift_V": 0.732, "largest_force_left_eV_per_angstrom": 0.097, "dopants": {"Ge": {"effective_coordination_number": 3.93, "oxygen_bond_angstrom": 1.742, "share_of_its_oxygens_on_Si": 0.29, "share_of_its_oxygens_on_Hf": 0.43}, "Zr": {"effective_coordination_number": 5.12, "oxygen_bond_angstrom": 2.052, "share_of_its_oxygens_on_Si": 0.07, "share_of_its_oxygens_on_Hf": 0.79}}, "Si_O_Si_bridges": 45, "oxygens_on_one_Si": 6, "O_O_bonds": 0}, "structure_from_the_learned_potentials": {"cell_angstrom": [10.5, 10.5, 29.0], "elements": "O Si Si O O Si Si O O Si O O Si O O O O O Si O O O O O O O O O Si O O Si O O O Si Si O O O Si O O O Si O O Si O O Si Si Si O Si O O O O Si O O Si Si Si O Si Si O O O O O O Hf O Hf Hf O O O O Hf Hf O Hf O O O O O O Hf Hf O O Hf Hf O O Hf O O Hf Hf O O O O Hf Hf O O Hf O O Hf O O O O O Hf O O Hf O Hf O Hf O O O O Hf O O O Hf O O O O Hf O Zr O O O O Zr Zr O O O O O O Zr O O Ge Ge Zr O Zr O O", "tags": "011101000001011010001111010101010000000011110111101000111001010111011001112211222121221112221211221122122221111211211122121212111222221211221121111111111111111111111111", "positions_angstrom": [[0.079, 10.281, 7.579], [5.785, 2.122, 13.347], [7.667, 5.673, 10.41], [0.82, 3.744, 9.757], [1.404, 2.57, 7.375], [6.799, 3.239, 9.015], [5.028, 10.358, 6.943], [2.867, 2.865, 5.265], [10.083, 4.404, 7.599], [9.795, 4.608, 5.987], [2.537, 8.238, 8.348], [8.0, 2.605, 9.913], [1.362, 2.436, 5.754], [8.888, 6.567, 9.797], [4.107, 0.471, 10.6], [9.0, 10.304, 5.42], [6.631, 6.772, 11.017], [5.268, 10.115, 8.522], [1.043, 3.939, 8.175], [8.203, 4.44, 5.636], [8.566, 9.13, 8.91], [8.565, 8.522, 11.487], [1.643, 4.011, 12.34], [0.269, 8.486, 10.055], [4.459, 1.349, 6.64], [9.605, 2.308, 11.932], [0.972, 0.906, 5.363], [4.119, 8.262, 10.223], [0.024, 10.211, 5.942], [2.071, 3.379, 16.074], [4.045, 9.175, 6.41], [4.372, 2.074, 10.687], [6.815, 3.069, 7.419], [0.403, 8.743, 5.42], [2.076, 5.134, 7.78], [9.358, 0.05, 8.631], [3.682, 5.298, 8.002], [0.218, 3.483, 5.227], [10.279, 6.094, 5.538], [7.656, 1.917, 5.3], [6.999, 8.192, 11.727], [9.89, 8.601, 15.214], [8.173, 4.602, 11.546], [3.176, 3.056, 10.271], [0.621, 7.326, 6.16], [4.106, 5.602, 9.552], [4.636, 2.402, 12.253], [4.902, 9.667, 10.06], [6.177, 9.421, 11.062], [2.228, 7.192, 5.95], [10.47, 0.991, 11.547], [4.264, 2.882, 6.111], [7.805, 0.562, 6.165], [8.265, 0.832, 7.71], [8.224, 2.965, 11.491], [5.523, 2.492, 9.644], [6.884, 4.843, 9.269], [6.435, 10.212, 6.161], [4.238, 3.925, 7.368], [3.505, 6.776, 10.519], [4.31, 6.599, 7.249], [1.908, 6.667, 10.153], [3.308, 7.849, 6.959], [1.726, 3.16, 10.988], [1.208, 7.648, 9.047], [9.855, 0.546, 10.084], [7.058, 3.302, 5.848], [9.188, 8.156, 10.041], [3.77, 6.516, 12.092], [5.545, 3.432, 5.232], [0.199, 7.421, 7.745], [7.166, 2.299, 12.525], [6.602, 7.152, 19.878], [9.752, 8.526, 17.98], [4.152, 3.759, 22.247], [0.27, 3.762, 23.722], [5.25, 5.607, 19.613], [2.767, 7.469, 18.062], [5.568, 5.514, 21.764], [3.038, 5.508, 21.959], [2.712, 0.257, 23.77], [1.422, 5.724, 17.662], [6.816, 2.008, 23.348], [8.107, 7.099, 18.583], [8.29, 5.509, 21.96], [6.817, 9.007, 23.348], [9.589, 3.716, 20.143], [3.94, 5.734, 18.046], [2.898, 5.63, 14.577], [7.962, 7.257, 23.772], [5.521, 3.762, 23.72], [5.565, 2.011, 21.762], [10.431, 6.855, 16.369], [1.567, 9.006, 23.349], [5.541, 0.681, 14.059], [10.396, 2.801, 14.456], [1.567, 5.508, 23.35], [4.154, 7.259, 22.249], [9.454, 5.511, 18.183], [1.667, 8.003, 16.471], [1.567, 2.008, 23.348], [0.271, 0.261, 23.721], [2.818, 10.252, 15.211], [9.404, 3.759, 22.248], [9.403, 7.26, 22.248], [0.27, 7.263, 23.724], [0.316, 2.012, 21.764], [6.022, 5.93, 15.38], [10.105, 0.357, 20.025], [0.923, 9.601, 14.409], [2.716, 4.024, 17.771], [3.039, 9.008, 21.96], [9.491, 7.263, 20.154], [8.307, 3.65, 18.489], [7.962, 0.257, 23.77], [1.632, 3.976, 19.607], [4.789, 10.128, 15.497], [4.442, 3.728, 20.044], [2.712, 7.255, 23.772], [3.038, 2.01, 21.959], [8.241, 0.588, 15.783], [8.289, 9.009, 21.96], [5.482, 8.897, 19.443], [2.713, 3.758, 23.773], [7.225, 9.059, 18.34], [9.402, 0.259, 22.246], [2.307, 1.912, 18.515], [5.018, 1.996, 19.071], [4.656, 0.214, 19.98], [4.152, 0.259, 22.247], [5.52, 0.263, 23.72], [0.318, 5.513, 21.765], [8.289, 2.01, 21.958], [5.52, 7.262, 23.723], [0.282, 8.98, 19.646], [0.317, 9.012, 21.764], [0.557, 0.481, 16.182], [6.83, 5.138, 18.344], [6.817, 5.508, 23.349], [5.567, 9.012, 21.765], [4.171, 7.333, 20.083], [4.444, 0.736, 17.132], [7.963, 3.758, 23.772], [0.539, 2.183, 19.661], [1.811, 8.149, 13.445], [0.434, 5.589, 19.607], [5.728, 3.196, 14.554], [9.963, 2.464, 17.973], [4.385, 8.088, 14.459], [1.526, 7.299, 19.701], [8.352, 9.264, 16.487], [6.083, 4.146, 16.188], [6.905, 7.928, 13.306], [4.687, 3.327, 17.43], [1.931, 9.587, 18.671], [7.97, 3.43, 16.489], [6.916, 2.317, 18.983], [0.112, 10.48, 12.814], [9.603, 1.996, 15.954], [4.406, 8.617, 17.756], [6.433, 8.88, 15.735], [3.117, 7.04, 13.64], [6.046, 7.487, 14.719], [1.35, 4.235, 14.331], [8.292, 7.119, 16.546], [2.324, 0.35, 17.191], [0.066, 5.61, 14.933], [1.439, 1.583, 11.269]]}, "structure_after_r2SCAN": {"cell_angstrom": [10.5, 10.5, 29.0], "elements": "O Si Si O O Si Si O O Si O O Si O O O O O Si O O O O O O O O O Si O O Si O O O Si Si O O O Si O O O Si O O Si O O Si Si Si O Si O O O O Si O O Si Si Si O Si Si O O O O O O Hf O Hf Hf O O O O Hf Hf O Hf O O O O O O Hf Hf O O Hf Hf O O Hf O O Hf Hf O O O O Hf Hf O O Hf O O Hf O O O O O Hf O O Hf O Hf O Hf O O O O Hf O O O Hf O O O O Hf O Zr O O O O Zr Zr O O O O O O Zr O O Ge Ge Zr O Zr O O", "tags": "011101000001011010001111010101010000000011110111101000111001010111011001112211222121221112221211221122122221111211211122121212111222221211221121111111111111111111111111", "positions_angstrom": [[0.079, 10.281, 7.579], [5.62, 2.354, 13.253], [7.571, 5.743, 10.372], [0.727, 3.794, 9.748], [1.404, 2.57, 7.375], [6.714, 3.282, 8.992], [5.028, 10.358, 6.943], [2.867, 2.865, 5.265], [10.083, 4.404, 7.599], [9.795, 4.608, 5.987], [2.537, 8.238, 8.348], [7.838, 2.642, 9.966], [1.362, 2.436, 5.754], [8.845, 6.585, 9.797], [4.005, 0.513, 10.535], [9.0, 10.304, 5.42], [6.552, 6.879, 10.935], [5.268, 10.115, 8.522], [1.043, 3.939, 8.175], [8.203, 4.44, 5.636], [8.554, 9.15, 8.927], [8.525, 8.55, 11.477], [1.631, 4.172, 12.265], [0.249, 8.514, 10.043], [4.459, 1.349, 6.64], [9.535, 2.464, 11.839], [0.972, 0.906, 5.363], [4.079, 8.308, 10.256], [0.024, 10.211, 5.942], [1.667, 3.499, 15.962], [4.045, 9.175, 6.41], [4.275, 2.115, 10.533], [6.815, 3.069, 7.419], [0.403, 8.743, 5.42], [2.076, 5.134, 7.78], [9.358, 0.05, 8.631], [3.682, 5.298, 8.002], [0.218, 3.483, 5.227], [10.279, 6.094, 5.538], [7.656, 1.917, 5.3], [6.944, 8.281, 11.67], [9.498, 8.958, 14.88], [8.024, 4.7, 11.549], [3.063, 3.088, 10.131], [0.621, 7.326, 6.16], [4.071, 5.634, 9.566], [4.594, 2.559, 12.044], [4.848, 9.714, 10.046], [6.135, 9.533, 11.041], [2.228, 7.192, 5.95], [10.386, 1.141, 11.481], [4.264, 2.882, 6.111], [7.805, 0.562, 6.165], [8.265, 0.832, 7.71], [8.106, 3.069, 11.51], [5.404, 2.503, 9.477], [6.8, 4.89, 9.237], [6.435, 10.212, 6.161], [4.238, 3.925, 7.368], [3.465, 6.814, 10.524], [4.31, 6.599, 7.249], [1.87, 6.691, 10.159], [3.308, 7.849, 6.959], [1.675, 3.252, 10.946], [1.193, 7.67, 9.04], [9.856, 0.65, 10.025], [7.058, 3.302, 5.848], [9.172, 8.165, 10.046], [3.679, 6.584, 12.121], [5.545, 3.432, 5.232], [0.199, 7.421, 7.745], [7.109, 2.413, 12.618], [6.211, 7.767, 19.559], [9.382, 9.068, 17.62], [3.76, 4.398, 21.886], [-0.122, 4.401, 23.36], [4.856, 6.228, 19.268], [2.373, 8.11, 17.626], [5.175, 6.153, 21.403], [2.645, 6.148, 21.598], [2.32, 0.897, 23.408], [1.022, 6.255, 17.309], [6.423, 2.647, 22.986], [7.711, 7.682, 18.264], [7.897, 6.148, 21.598], [6.424, 9.646, 22.986], [9.22, 4.338, 19.797], [3.509, 6.368, 17.749], [2.609, 5.914, 14.602], [7.569, 7.896, 23.41], [5.128, 4.401, 23.358], [5.172, 2.651, 21.4], [9.979, 7.228, 16.013], [1.174, 9.646, 22.988], [5.234, 1.023, 14.064], [9.987, 3.346, 14.21], [1.174, 6.147, 22.988], [3.761, 7.898, 21.887], [9.081, 6.083, 17.83], [1.245, 8.414, 16.008], [1.174, 2.647, 22.986], [-0.122, 0.901, 23.359], [2.479, 10.728, 15.057], [9.011, 4.398, 21.886], [9.01, 7.9, 21.886], [-0.122, 7.902, 23.362], [-0.077, 2.652, 21.402], [5.573, 6.362, 15.314], [9.729, 0.987, 19.68], [0.744, 9.772, 14.283], [2.338, 4.636, 17.531], [2.646, 9.647, 21.598], [9.122, 7.879, 19.798], [7.925, 4.195, 18.185], [7.57, 0.897, 23.409], [1.247, 4.638, 19.313], [4.417, 10.494, 15.504], [4.016, 4.374, 19.694], [2.319, 7.895, 23.41], [2.646, 2.65, 21.597], [7.752, 1.144, 15.589], [7.896, 9.648, 21.598], [5.126, 9.507, 19.116], [2.32, 4.397, 23.412], [6.863, 9.629, 18.012], [9.01, 0.899, 21.885], [2.068, 2.551, 18.417], [4.556, 2.575, 18.756], [4.26, 0.794, 19.673], [3.759, 0.899, 21.885], [5.128, 0.902, 23.359], [-0.075, 6.152, 21.404], [7.896, 2.649, 21.596], [5.127, 7.901, 23.361], [-0.058, 9.654, 19.207], [-0.076, 9.651, 21.402], [0.079, 0.921, 15.818], [6.486, 5.695, 18.127], [6.425, 6.147, 22.988], [5.175, 9.651, 21.403], [3.792, 7.994, 19.722], [4.05, 1.356, 16.932], [7.57, 4.397, 23.41], [0.205, 2.807, 19.359], [1.637, 8.363, 13.23], [0.044, 6.244, 19.252], [5.433, 3.593, 14.28], [9.639, 3.0, 17.666], [4.118, 8.423, 14.314], [1.156, 7.964, 19.26], [8.076, 9.786, 16.108], [5.729, 4.545, 15.901], [6.794, 8.024, 13.245], [4.248, 3.934, 17.129], [1.482, 10.305, 18.087], [7.669, 3.987, 16.202], [6.475, 2.9, 18.584], [-0.092, 10.629, 12.721], [9.182, 2.475, 15.676], [4.081, 9.196, 17.349], [6.15, 9.374, 15.466], [2.925, 7.265, 13.559], [5.802, 7.89, 14.617], [1.073, 4.551, 14.144], [7.853, 7.612, 16.225], [1.864, 1.347, 16.711], [-0.217, 6.007, 14.604], [1.386, 1.705, 11.336]]}, "run_times": ["melt and quench of 2 cells with the learned potential PET-MAD, 64 runs (168 atoms): 2,061 to 4,903 s each on 4 vCPUs (AMD EPYC, Intel Xeon).", "r²SCAN relaxation, 128 runs (168 atoms): 101 to 600 s each on 16 vCPUs (AMD EPYC, Intel Xeon).", "HSE06 single point, 4 runs (168 atoms): 434 to 776 s each on 16 vCPUs (AMD EPYC, Intel Xeon)."]}